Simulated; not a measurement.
{"formula": "Ti5B2As", "space_group": "I4/mcm", "property": "relaxed structure and formation energy", "method": {"name": "r²SCAN", "program": "dft", "known_error": "On alloys and other crystals with few anions or none in our tests, it missed measured formation enthalpies by 0.05 eV per atom and volumes by 1.5% on average. Its competing phases and elements may have used any of our builds. Put on one zero, their energies agreed within 0.13 meV per atom in nine of ten, but about one magnetic run in fifty ended in another state."}, "notes": ["A learned potential took the relaxation's first steps, and DFT finished it. No distortion of lower symmetry was looked for, except any that an order of spins or orbitals brings, so the crystal may be unstable against one.", "The hull is built from a list of measured and predicted phases of these elements, in the same method. Most of those were relaxed by a learned potential and then loosely by DFT, which in a few left the potential's cell as it was.", "In our tests the cohesive energies of 22 transition metals missed by 0.4 eV per atom on average, and a compound carries its elements' errors in proportion.", "The states at the Fermi level are averaged over about 0.1 eV.", "A label such as Ti1 counts that element's sites, in the structure's order.", "Our list of phases has no other structure of this formula, so none was compared.", "r²SCAN can give a metal moments that are too large, or that the real one lacks, and can choose the wrong order."], "caution": "Some of these results are doubtful; see the notes after them.", "values": {"formation_energy_eV_per_atom": -0.775, "energy_above_hull_meV_per_atom": 57, "cohesive_energy_eV_per_atom": 5.61, "band_gap_eV": 0.0, "states_at_fermi_level_per_eV_per_atom": 0.86, "unenhanced_sommerfeld_coefficient_mJ_per_K2_per_mol_of_atoms": 2.02, "density_g_per_cm3": 5.19, "volume_Å3_per_atom": 13.43, "magnetic_order": "ferromagnetic", "kind_of_order_is_decided_in_this_method": false, "net_moment_μB_per_formula_unit": 2.65, "dimensions_of_bonding": 3, "is_polar": false, "nearest_neighbours_Å": {"B–B": 1.89, "Ti–B": 2.34, "Ti–As": 2.63}, "neighbours": {"Ti1": "4 B at 2.47 Å, 8 Ti at 2.74 Å and 2 As at 2.89 Å [TiB₄As₂ octahedron]", "Ti2": "3 B (2 at 2.34 and 1 at 2.43 Å), 2 As at 2.63 Å and 11 Ti at 2.74 to 3.41 Å", "B": "1 B at 1.89 Å and 8 Ti (4 at 2.34, 2 at 2.43 and 2 at 2.47 Å)", "As": "10 Ti (8 at 2.63 and 2 at 2.89 Å)"}, "lowest_mixture_of_other_formulas": [{"formula": "Ti6BAs2", "space_group": "P-62m", "share_of_atoms": 0.562, "formation_energy_eV_per_atom": -0.884, "structure_is_from": "OQMD"}, {"formula": "TiB", "space_group": "Pnma", "share_of_atoms": 0.375, "formation_energy_eV_per_atom": -0.893, "structure_is_from": "the Materials Project"}, {"formula": "Ti", "share_of_atoms": 0.062}], "energy_above_that_mixture_meV_per_atom": 57}, "structure": {"cell": {"a": 6.092, "c": 11.578}, "sites": [["Ti", "4c", 0, 0, 0], ["Ti", "16l", 0.172, 0.672, 0.1336], ["B", "8h", 0.3902, 0.8902, 0], ["As", "4a", 0, 0, 0.25]], "relaxed_in": "r²SCAN", "before_relaxation": {"source": "a calculated one from the Alexandria database", "space_group": "I4/mcm", "cell": {"a": 6.11, "c": 11.591}, "sites": [["Ti", "4c", 0, 0, 0], ["Ti", "16l", 0.1736, 0.6736, 0.1326], ["B", "8h", 0.3905, 0.8905, 0], ["As", "4a", 0, 0, 0.25]]}}, "notes_on_the_results": {"notes": ["The formation energy is relative to ω-Ti (lower in r²SCAN than its usual form), α-rhombohedral B and black As (not its usual form).", "The magnetic order is undecided, since the lowest states are too close to rank with confidence."]}, "run_times": {"relaxation_and_ground_state": ["The learned potential PET-MAD, first guess at the structure, which DFT may not use (16 atoms): 12 s on 4 vCPUs (Intel Xeon).", "r²SCAN single point, 3 runs (16 atoms): from 15 s (200 k-points, light settings) to 28 s (200 k-points, spin-polarised, light settings) on 4 vCPUs (Intel Xeon), summing to 66 s.", "r²SCAN single point, 12 runs (spin-polarised): from 7 s (16 atoms, 256 k-points, light settings) to 3.5 min (64 atoms, 128 k-points) on 16 vCPUs, summing to 8.4 min.", "r²SCAN relaxation, 3 runs (spin-polarised): from 28 s (16 atoms, 200 k-points, 6 steps) to 4.0 min (64 atoms, 75 k-points, 5 steps) on 16 vCPUs (Intel Xeon), summing to 5.0 min.", "r²SCAN single point with band energies (16 atoms, 8×8×8 k-mesh, bands at 112 k-points, spin-polarised): 32 s on 16 vCPUs (Intel Xeon).", "Together these used 3.8 vCPU-hours."]}}